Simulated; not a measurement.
{"formula": "Rb2Cd3ZnF12", "space_group": "R-3m", "property": "electric field gradients and quadrupole couplings", "method": {"name": "r²SCAN", "program": "dft", "known_error": "In our tests on 74 crystals, none a known magnet or with a U, 83 quadrupole couplings lay typically 10% from the measured ones, but small ones can be far off, and in four salts with nearly degenerate d orbitals Fe's Mössbauer splittings were mostly 1.6 to 3 times too large."}, "notes": ["The gradients are for atoms at rest. Vzz is the tensor's principal value of largest size. A coupling is the size of eQVzz/h, for the isotope's tabulated quadrupole moment Q (Stone, IAEA, INDC(NDS)-0833, 2021). A site's number counts its element's sites in the structure's order.", "The gradients are those of the magnetic state, whose order, uneven filling of the orbitals or slight distortion can give a site a gradient or an asymmetry that the structure's symmetry forbids. Where it makes a site's atoms differ, the largest is given. An NQR line leaves out the hyperfine field of that order, which would split it.", "The remaining notes are on the crystal's structure and ground state.", "Without a U, r²SCAN can turn an insulating oxide or halide with moments into a metal.", "r²SCAN can give a metal moments that are too large, or that the real one lacks, and can choose the wrong order."], "caution": "Some of these results are doubtful; see the notes after them.", "values": {"sites": {"Rb": {"Vzz_1e21_V_per_m2": -1.25, "asymmetry": 0.0, "isotope": "87Rb", "quadrupole_coupling_size_MHz": 4.04, "highest_NQR_line_MHz": 2.02}, "Cd": {"Vzz_1e21_V_per_m2": -3.46, "asymmetry": 0.79}, "Zn": {"Vzz_1e21_V_per_m2": -0.25, "asymmetry": 0.0, "Vzz_axis": "along c", "isotope": "67Zn", "quadrupole_coupling_size_MHz": 0.74, "highest_NQR_line_MHz": 0.222}, "F1": {"Vzz_1e21_V_per_m2": 14.7, "asymmetry": 0.24}, "F2": {"Vzz_1e21_V_per_m2": 11.6, "asymmetry": 0.38}}}, "structure": {"cell": {"a": 7.745, "c": 18.785}, "sites": [["Rb", "6c", 0, 0, 0.3407], ["Cd", "9d", 0.5, 0, 0.5], ["Zn", "3a", 0, 0, 0], ["F", "18h", 0.1199, 0.8801, 0.9436], ["F", "18h", 0.1295, 0.8705, 0.2065]], "relaxed_in": "r²SCAN", "starting_structure": "a calculated one from the Alexandria database"}, "ground_state": {"method": "r²SCAN", "program": "dft", "energy_above_hull_meV_per_atom": 67, "magnetic_order": "ferromagnetic"}, "notes_on_the_results": {"notes": ["At Zn, a coarser mesh of k-points changes the gradient by 5%.", "At Rb, Cd, F1 and F2, a coarser mesh of k-points may change the gradient by up to a quarter, or by 0.04 × 10²¹ V/m² where it is small.", "The remaining notes are on the crystal's structure and ground state.", "The Zn ions lie on a symmetry axis and, by a rough count from the net moment, may have their d level partly filled. Uniform strains that split it led to no clearly lower state, but no run started from a Jahn–Teller distortion that alternates from ion to ion. So r²SCAN could have missed a gap that needs such a distortion, or an order of the orbitals or charges.", "The ground state's Fermi level lies about 0.5 eV below a gap of about 4.4 eV, with 2 holes between them for every 18 atoms."]}, "run_times": {"this_property": ["r²SCAN single point with electric field gradients, 2 runs (18 atoms, spin-polarised): 57 s (7×7×7 k-mesh) and 72 s (676 k-points) on 16 vCPUs (Intel Xeon)."]}}